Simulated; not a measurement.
{"formula": "Tb2GeB2O8", "space_group": "Pbcn", "property": "effective masses", "method": {"name": "r²SCAN without spin–orbit coupling or phonons, as the bare bands' conductivity masses, averaged over each edge's carriers at 300 K", "program": "Our DFT code and BoltzTraP2 26.3.1"}, "notes": ["A carrier's mass is the harmonic mean over directions.", "The distance to the next band is the least at one k-point, among the states within 0.1 eV of the edge.", "Real 4f levels, which are left out, can lie within the gap, and then take the place of a band edge.", "Coordinates of k are in the reciprocal axes of the conventional cell.", "The remaining notes are on the crystal's structure and ground state.", "Tb is calculated as trivalent, with its 4f electrons held in the core, so their moment and levels are left out. Its PAW file is pslibrary's, regenerated with an added f projector that was set by agreement with VASP.", "Tb's filled 4f level can really lie above the anions' bands, and narrow the gap greatly.", "The gap in r²SCAN is usually too narrow, unless a real 4f level lies inside it."], "caution": "Some of these results are doubtful; see the notes after them.", "values": {"electron_mass_mₑ": 0.7, "electron_masses_by_direction_mₑ": {"along c": 0.62, "along b": 0.63, "along a": 0.93}, "electron_density_of_states_mass_mₑ": 0.69, "effective_density_of_conduction_states_at_300_K_per_cm3": 1.4e+19, "conduction_bottom_at": "Γ", "distance_to_the_next_conduction_band_eV": 0.18, "hole_mass_mₑ": 4.7, "hole_masses_by_direction_mₑ": {"along c": 2.8, "along b": 4.1, "along a": 24}, "hole_density_of_states_mass_mₑ": 7.6, "effective_density_of_valence_states_at_300_K_per_cm3": 5.3e+20, "valence_top_at": "zone-boundary point k = (0.5, 0.5, 0)", "distance_to_the_next_valence_band_eV": 0.0}, "structure": {"cell": {"a": 13.43, "b": 4.39, "c": 9.239}, "sites": [["Tb", "8d", 0.1401, 0.0413, 0.0256], ["Ge", "4c", 0, 0.5734, 0.25], ["B", "8d", 0.2002, 0.4698, 0.2971], ["O", "8d", 0.0043, 0.2034, 0.9033], ["O", "8d", 0.107, 0.3386, 0.2324], ["O", "8d", 0.1921, 0.4622, 0.4522], ["O", "8d", 0.2143, 0.2141, 0.7418]], "relaxed_in": "r²SCAN", "starting_structure": "a measured one from the Crystallography Open Database"}, "ground_state": {"method": "r²SCAN", "program": "our DFT code", "energy_above_hull_meV_per_atom": 0, "magnetic_order_without_4f_moments": "none"}, "notes_on_the_results": {"notes": ["Two bands meet at the valence top, to within 5 meV."], "on_the_method": {"known_error": "We have no test on bands as narrow as its holes', whose masses depend strongly on the functional, and whose real carriers often hop as small polarons."}}, "run_times": {"this_property": ["Our DFT code, r²SCAN single point with band energies, 6 runs (52 atoms, 16 k-points): from 18 s (bands at 30 k-points) to 2.1 min (bands at 320 k-points) on 16 vCPUs (AMD EPYC), summing to 6.4 min.", "Our DFT code, r²SCAN single point with band energies (52 atoms, 16 k-points, bands at 1 k-point): 26 s on 4 vCPUs (AMD EPYC).", "BoltzTraP2, band interpolation and Boltzmann transport (52 atoms, 12 bands, 477 irreducible k-points): 15 s on 4 vCPUs (Intel Xeon).", "Together these used 1.8 vCPU-hours."]}}